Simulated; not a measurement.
{"material": "β-Ga₂O₃/β-AlIn₀.₅Ga₀.₅O₃ on β-In₀.₂₅Ga₁.₇₅O₃(010)", "family": "junctions of β-Ga₂O₃'s alloys", "design": {"substrate": "beta-In0.25Ga1.75O3", "face": "010", "first": "beta-Ga2O3", "second": "beta-AlIn0.5Ga0.5O3"}, "junction": "β-Ga₂O₃/β-AlIn₀.₅Ga₀.₅O₃ on β-In₀.₂₅Ga₁.₇₅O₃(010)", "structure": "β-gallia", "substrate": "β-In₀.₂₅Ga₁.₇₅O₃", "face": "(010)", "method": {"program": "dft", "version": "0.2.0 for most permittivities and relaxations of superlattices", "settings": "PAW at 520 eV. Each layer is relaxed in r²SCAN as a strained bulk crystal. Its band edges are those of a dielectric-dependent hybrid, which is PBE0 with its share of exact exchange set once to the inverse of the layer's electronic permittivity in r²SCAN. r²SCAN adds the shifts from a finer k-mesh and from spin–orbit coupling. The potentials at the atoms of an r²SCAN superlattice line up the two layers, whose middles are held while the interfaces relax, and the barriers are the mean of its two interfaces'."}, "check_against_measurements": {"summary": "The barrier for electrons was compared with 10 measured junctions of β-(Al,Ga)₂O₃ on β-Ga₂O₃ (Bhuiyan et al., 2020, 2021 and 2023; Wakabayashi et al., 2018), each a valence offset from photoemission plus measured gaps, with up to 52% Al, which was rounded to eighths. Its mean error was 0.07 eV in a value and 0.12 eV in a change between two junctions, but nine of the ten come from one laboratory and are uncertain by 0.15 to 0.2 eV, and four are on (100), which isn't offered here since its calculated value depends by up to 0.2 eV on where the alloy's cell is cut. The barrier for holes, on which the type of alignment rests, failed its check, and the face's effect, alloys with In or more Al, other substrates and the gaps are unchecked.", "properties": {"barrier for electrons": {"bar": "met", "least_change_taken_as_resolved": "0.2 eV"}}, "failed": {"barrier for holes": "an error in a change of 0.133 eV, against a bar of 0.06 and 0.125 for predicting no change"}}, "warnings": "An alloy is one small ordered cell, the interfaces are undoped, and the atoms don't vibrate. Whether a layer could be grown, or would relax its strain, separate or take another structure, is untested.", "definitions": "The barrier for electrons is the second layer's conduction edge less the first's, and that for holes is the first's valence edge less the second's. Of the four methods, the last is the result, and the only one that the check against measurements speaks of. The substrate only sets the lattice in the plane. Strain is positive under tension, against a lattice that in an alloy is interpolated linearly between calculated ones.", "barriers_from_the_first_layer_into_the_second_eV": {"r²SCAN": {"electrons": 0.157, "holes": -0.13}, "HSE06": {"electrons": 0.069, "holes": -0.114}, "dielectric-dependent hybrid": {"electrons": 0.158, "holes": 0.07}, "that hybrid with spin–orbit coupling": {"electrons": 0.159, "holes": 0.071}}, "calculated_alignment": "between straddling and staggered, as one barrier is under 0.1 eV", "layers": [{"material": "β-Ga₂O₃", "is_an_ordered_model_of_an_alloy": false, "strains_along_the_cell_vectors_in_the_plane_percent": [0.9, 1.49], "principal_strains_in_the_plane_percent": [0.76, 1.83], "strain_along_the_growth_percent": -0.78, "mean_bonds_A": {"Ga–O": 2.008, "Ga–O in tetrahedra": 1.852}, "electronic_permittivity_r2scan": 3.8, "share_of_exact_exchange": 0.263, "orbitals_of_the_edges_r2scan": {"valence": {"O 2p": 0.986, "Ga 4p": 0.006, "Ga 3d": 0.007}, "conduction": {"O 2s": 0.313, "O 2p": 0.008, "Ga 4s": 0.662, "Ga 4p": 0.017}}, "gap_eV": {"r²SCAN": 2.866, "HSE06": 4.009, "dielectric-dependent hybrid": 4.856, "that hybrid with spin–orbit coupling": 4.856}, "structure_before_relaxing_A": {"symbols": ["O", "O", "O", "O", "O", "O", "O", "O", "O", "O", "O", "O", "Ga", "Ga", "Ga", "Ga", "Ga", "Ga", "Ga", "Ga"], "cell": [[5.861, 0.0, 0.0], [-2.865968, 12.101253, 0.0], [0.0, 0.0, 3.015658]], "positions": [[0.171825, 1.996707, 0.0], [2.803931, 2.093517, 0.0], [0.084757, 6.002222, 0.0], [2.910275, 6.099032, 0.0], [0.191102, 10.007736, 0.0], [2.823207, 10.104546, 0.0], [4.343259, 0.048405, 1.507829], [1.624086, 3.95711, 1.507829], [4.256191, 4.05392, 1.507829], [-1.261159, 8.047333, 1.507829], [1.370947, 8.144143, 1.507829], [-1.348227, 12.052848, 1.507829], [3.046217, 4.114426, 0.0], [-0.051185, 7.986827, 0.0], [1.381799, 1.9362, 1.507829], [1.613233, 10.165053, 1.507829], [4.401558, 1.089113, 0.0], [-1.406526, 11.01214, 0.0], [0.026458, 4.961514, 1.507829], [2.968574, 7.139739, 1.507829]]}, "structure_after_relaxing_A": {"symbols": ["O", "O", "O", "O", "O", "O", "O", "O", "O", "O", "O", "O", "Ga", "Ga", "Ga", "Ga", "Ga", "Ga", "Ga", "Ga"], "cell": [[5.861, 0.0, 0.0], [-2.865968, 12.101253, 0.0], [0.0, 0.0, 3.015224]], "positions": [[0.172199, 1.965587, 0.0], [2.815532, 2.104829, -0.0], [0.084537, 6.007767, -0.0], [2.910495, 6.093486, 0.0], [0.1795, 9.996424, 0.0], [2.822833, 10.135666, -0.0], [4.343479, 0.042859, 1.507612], [1.612484, 3.945798, 1.507612], [4.255817, 4.085039, 1.507612], [-1.260785, 8.016214, 1.507612], [1.382548, 8.155455, 1.507612], [-1.348447, 12.058394, 1.507612], [3.028705, 4.136178, -0.0], [-0.033673, 7.965075, 0.0], [1.399311, 1.914449, 1.507612], [1.595721, 10.186804, 1.507612], [4.404574, 1.095142, -0.0], [-1.409542, 11.006111, 0.0], [0.023442, 4.955484, 1.507612], [2.97159, 7.145769, 1.507612]]}}, {"material": "β-AlIn₀.₅Ga₀.₅O₃", "is_an_ordered_model_of_an_alloy": true, "strains_along_the_cell_vectors_in_the_plane_percent": [0.72, 0.33], "principal_strains_in_the_plane_percent": [0.07, 0.84], "strain_along_the_growth_percent": 0.11, "mean_bonds_A": {"In–O": 2.141, "Al–O": 1.983, "Al–O in tetrahedra": 1.796, "Ga–O in tetrahedra": 1.837}, "electronic_permittivity_r2scan": 3.45, "share_of_exact_exchange": 0.29, "orbitals_of_the_edges_r2scan": {"valence": {"O 2p": 0.969, "Al 3p": 0.019}, "conduction": {"O 2s": 0.263, "O 2p": 0.128, "In 5s": 0.241, "In 5p": 0.02, "Al 3s": 0.106, "Al 3p": 0.01, "Ga 4s": 0.23}}, "gap_eV": {"r²SCAN": 2.894, "HSE06": 3.964, "dielectric-dependent hybrid": 5.084, "that hybrid with spin–orbit coupling": 5.085}, "structure_before_relaxing_A": {"symbols": ["O", "O", "O", "O", "O", "O", "O", "O", "O", "O", "O", "O", "In", "In", "Al", "Al", "Al", "Al", "Ga", "Ga"], "cell": [[5.861, 0.0, 0.0], [-2.865968, 12.101253, 0.0], [0.0, 0.0, 3.059729]], "positions": [[0.171825, 1.996707, 0.0], [2.803931, 2.093517, 0.0], [0.084757, 6.002222, 0.0], [2.910275, 6.099032, 0.0], [0.191102, 10.007736, 0.0], [2.823207, 10.104546, 0.0], [4.343259, 0.048405, 1.529864], [1.624086, 3.95711, 1.529864], [4.256191, 4.05392, 1.529864], [-1.261159, 8.047333, 1.529864], [1.370947, 8.144143, 1.529864], [-1.348227, 12.052848, 1.529864], [3.046217, 4.114426, 0.0], [-0.051185, 7.986827, 0.0], [1.381799, 1.9362, 1.529864], [1.613233, 10.165053, 1.529864], [4.401558, 1.089113, 0.0], [-1.406526, 11.01214, 0.0], [0.026458, 4.961514, 1.529864], [2.968574, 7.139739, 1.529864]]}, "structure_after_relaxing_A": {"symbols": ["O", "O", "O", "O", "O", "O", "O", "O", "O", "O", "O", "O", "In", "In", "Al", "Al", "Al", "Al", "Ga", "Ga"], "cell": [[5.861, 0.0, 0.0], [-2.865968, 12.101253, 0.0], [0.0, 0.0, 3.071318]], "positions": [[0.169333, 1.744121, 0.0], [2.765655, 1.854944, 0.0], [0.116933, 5.896835, 0.0], [2.878099, 6.204418, -0.0], [0.229377, 10.246309, 0.0], [2.825699, 10.357132, 0.0], [4.36125, 0.115093, 1.535659], [1.471084, 3.703229, 1.535659], [4.356092, 3.936703, 1.535659], [-1.36106, 8.16455, 1.535659], [1.523949, 8.398024, 1.535659], [-1.366217, 11.98616, 1.535659], [2.966819, 4.030869, 0.0], [0.028214, 8.070384, 0.0], [1.320625, 1.725889, 1.535659], [1.674407, 10.375364, 1.535659], [4.38884, 1.01292, 0.0], [-1.393808, 11.088333, 0.0], [0.030703, 4.873012, 1.535659], [2.964329, 7.228241, 1.535659]]}}], "superlattice": {"thicknesses_A": {"β-AlIn₀.₅Ga₀.₅O₃": 10.7, "β-Ga₂O₃": 10.6}, "atoms_held": [2, 5, 9, 12, 16, 19, 22, 25, 29, 32, 36, 39, 44, 47, 50, 53, 58, 61, 64, 67, 71, 74, 78, 81, 85, 88, 93, 96, 100, 103, 107, 110, 113, 116, 121, 124, 127, 130, 135, 138], "structure_before_relaxing_A": {"symbols": ["O", "O", "O", "O", "O", "O", "O", "O", "O", "O", "O", "O", "O", "O", "O", "O", "O", "O", "O", "O", "O", "O", "O", "O", "O", "O", "O", "O", "O", "O", "O", "O", "O", "O", "O", "O", "O", "O", "O", "O", "O", "O", "In", "In", "In", "In", "In", "In", "In", "Al", "Al", "Al", "Al", "Al", "Al", "Al", "Al", "Al", "Al", "Al", "Al", "Al", "Al", "Ga", "Ga", "Ga", "Ga", "Ga", "Ga", "Ga", "O", "O", "O", "O", "O", "O", "O", "O", "O", "O", "O", "O", "O", "O", "O", "O", "O", "O", "O", "O", "O", "O", "O", "O", "O", "O", "O", "O", "O", "O", "O", "O", "O", "O", "O", "O", "O", "O", "O", "O", "O", "O", "Ga", "Ga", "Ga", "Ga", "Ga", "Ga", "Ga", "Ga", "Ga", "Ga", "Ga", "Ga", "Ga", "Ga", "Ga", "Ga", "Ga", "Ga", "Ga", "Ga", "Ga", "Ga", "Ga", "Ga", "Ga", "Ga", "Ga", "Ga"], "cell": [[5.861, 0.0, 0.0], [-2.865968, 12.101253, 0.0], [0.0, 0.0, 21.302897]], "positions": [[0.169333, 1.744121, 0.0], [0.169333, 1.744121, 3.071318], [0.169333, 1.744121, 6.142636], [0.169333, 1.744121, 9.213954], [2.765655, 1.854944, 3.071318], [2.765655, 1.854944, 6.142636], [2.765655, 1.854944, 9.213954], [0.116933, 5.896835, 0.0], [0.116933, 5.896835, 3.071318], [0.116933, 5.896835, 6.142636], [0.116933, 5.896835, 9.213954], [2.878099, 6.204418, 3.071318], [2.878099, 6.204418, 6.142636], [2.878099, 6.204418, 9.213954], [0.229377, 10.246309, 0.0], [0.229377, 10.246309, 3.071318], [0.229377, 10.246309, 6.142636], [0.229377, 10.246309, 9.213954], [2.825699, 10.357132, 3.071318], [2.825699, 10.357132, 6.142636], [2.825699, 10.357132, 9.213954], [4.36125, 0.115093, 1.535659], [4.36125, 0.115093, 4.606977], [4.36125, 0.115093, 7.678295], [1.471084, 3.703229, 1.535659], [1.471084, 3.703229, 4.606977], [1.471084, 3.703229, 7.678295], [1.471084, 3.703229, 10.749613], [4.356092, 3.936703, 1.535659], [4.356092, 3.936703, 4.606977], [4.356092, 3.936703, 7.678295], [-1.36106, 8.16455, 1.535659], [-1.36106, 8.16455, 4.606977], [-1.36106, 8.16455, 7.678295], [-1.36106, 8.16455, 10.749613], [1.523949, 8.398024, 1.535659], [1.523949, 8.398024, 4.606977], [1.523949, 8.398024, 7.678295], [-1.366217, 11.98616, 1.535659], [-1.366217, 11.98616, 4.606977], [-1.366217, 11.98616, 7.678295], [-1.366217, 11.98616, 10.749613], [2.966819, 4.030869, 0.0], [2.966819, 4.030869, 3.071318], [2.966819, 4.030869, 6.142636], [2.966819, 4.030869, 9.213954], [0.028214, 8.070384, 3.071318], [0.028214, 8.070384, 6.142636], [0.028214, 8.070384, 9.213954], [1.320625, 1.725889, 1.535659], [1.320625, 1.725889, 4.606977], [1.320625, 1.725889, 7.678295], [1.674407, 10.375364, 1.535659], [1.674407, 10.375364, 4.606977], [1.674407, 10.375364, 7.678295], [1.674407, 10.375364, 10.749613], [4.38884, 1.01292, 0.0], [4.38884, 1.01292, 3.071318], [4.38884, 1.01292, 6.142636], [4.38884, 1.01292, 9.213954], [-1.393808, 11.088333, 3.071318], [-1.393808, 11.088333, 6.142636], [-1.393808, 11.088333, 9.213954], [0.030703, 4.873012, 1.535659], [0.030703, 4.873012, 4.606977], [0.030703, 4.873012, 7.678295], [2.964329, 7.228241, 1.535659], [2.964329, 7.228241, 4.606977], [2.964329, 7.228241, 7.678295], [2.964329, 7.228241, 10.749613], [0.172199, 1.965587, 12.257225], [0.172199, 1.965587, 15.272449], [0.172199, 1.965587, 18.287673], [2.815532, 2.104829, 12.257225], [2.815532, 2.104829, 15.272449], [2.815532, 2.104829, 18.287673], [2.815532, 2.104829, 0.0], [0.084537, 6.007767, 12.257225], [0.084537, 6.007767, 15.272449], [0.084537, 6.007767, 18.287673], [2.910495, 6.093486, 12.257225], [2.910495, 6.093486, 15.272449], [2.910495, 6.093486, 18.287673], [2.910495, 6.093486, 0.0], [0.1795, 9.996424, 12.257225], [0.1795, 9.996424, 15.272449], [0.1795, 9.996424, 18.287673], [2.822833, 10.135666, 12.257225], [2.822833, 10.135666, 15.272449], [2.822833, 10.135666, 18.287673], [2.822833, 10.135666, 0.0], [4.343479, 0.042859, 10.749613], [4.343479, 0.042859, 13.764837], [4.343479, 0.042859, 16.780061], [4.343479, 0.042859, 19.795285], [1.612484, 3.945798, 13.764837], [1.612484, 3.945798, 16.780061], [1.612484, 3.945798, 19.795285], [4.255817, 4.085039, 10.749613], [4.255817, 4.085039, 13.764837], [4.255817, 4.085039, 16.780061], [4.255817, 4.085039, 19.795285], [-1.260785, 8.016214, 13.764837], [-1.260785, 8.016214, 16.780061], [-1.260785, 8.016214, 19.795285], [1.382548, 8.155455, 10.749613], [1.382548, 8.155455, 13.764837], [1.382548, 8.155455, 16.780061], [1.382548, 8.155455, 19.795285], [-1.348447, 12.058394, 13.764837], [-1.348447, 12.058394, 16.780061], [-1.348447, 12.058394, 19.795285], [3.028705, 4.136178, 12.257225], [3.028705, 4.136178, 15.272449], [3.028705, 4.136178, 18.287673], [-0.033673, 7.965075, 12.257225], [-0.033673, 7.965075, 15.272449], [-0.033673, 7.965075, 18.287673], [-0.033673, 7.965075, 0.0], [1.399311, 1.914449, 10.749613], [1.399311, 1.914449, 13.764837], [1.399311, 1.914449, 16.780061], [1.399311, 1.914449, 19.795285], [1.595721, 10.186804, 13.764837], [1.595721, 10.186804, 16.780061], [1.595721, 10.186804, 19.795285], [4.404574, 1.095142, 12.257225], [4.404574, 1.095142, 15.272449], [4.404574, 1.095142, 18.287673], [-1.409542, 11.006111, 12.257225], [-1.409542, 11.006111, 15.272449], [-1.409542, 11.006111, 18.287673], [-1.409542, 11.006111, 0.0], [0.023442, 4.955484, 10.749613], [0.023442, 4.955484, 13.764837], [0.023442, 4.955484, 16.780061], [0.023442, 4.955484, 19.795285], [2.97159, 7.145769, 13.764837], [2.97159, 7.145769, 16.780061], [2.97159, 7.145769, 19.795285]]}, "structure_after_relaxing_A": {"symbols": ["O", "O", "O", "O", "O", "O", "O", "O", "O", "O", "O", "O", "O", "O", "O", "O", "O", "O", "O", "O", "O", "O", "O", "O", "O", "O", "O", "O", "O", "O", "O", "O", "O", "O", "O", "O", "O", "O", "O", "O", "O", "O", "In", "In", "In", "In", "In", "In", "In", "Al", "Al", "Al", "Al", "Al", "Al", "Al", "Al", "Al", "Al", "Al", "Al", "Al", "Al", "Ga", "Ga", "Ga", "Ga", "Ga", "Ga", "Ga", "O", "O", "O", "O", "O", "O", "O", "O", "O", "O", "O", "O", "O", "O", "O", "O", "O", "O", "O", "O", "O", "O", "O", "O", "O", "O", "O", "O", "O", "O", "O", "O", "O", "O", "O", "O", "O", "O", "O", "O", "O", "O", "Ga", "Ga", "Ga", "Ga", "Ga", "Ga", "Ga", "Ga", "Ga", "Ga", "Ga", "Ga", "Ga", "Ga", "Ga", "Ga", "Ga", "Ga", "Ga", "Ga", "Ga", "Ga", "Ga", "Ga", "Ga", "Ga", "Ga", "Ga"], "cell": [[5.861, 0.0, 0.0], [-2.865968, 12.101253, 0.0], [0.0, 0.0, 21.302897]], "positions": [[0.138442, 1.807101, 0.101567], [0.158767, 1.762689, 3.093329], [0.169333, 1.744121, 6.142636], [0.131422, 1.808244, 9.136837], [2.766973, 1.880538, 3.07717], [2.765655, 1.854944, 6.142636], [2.789085, 1.904758, 9.166471], [0.114678, 6.017954, 0.01761], [0.148543, 5.900397, 3.088435], [0.116933, 5.896835, 6.142636], [0.094601, 5.866939, 9.211604], [2.928757, 6.247775, 3.049076], [2.878099, 6.204418, 6.142636], [2.897949, 6.246599, 9.215342], [0.212748, 10.065093, 0.060583], [0.223143, 10.222449, 3.068717], [0.229377, 10.246309, 6.142636], [0.216136, 10.196922, 9.219225], [2.82672, 10.310721, 3.082727], [2.825699, 10.357132, 6.142636], [2.822008, 10.293121, 9.1884], [4.345993, 0.072321, 1.567881], [4.36125, 0.115093, 4.606977], [4.353329, 0.090055, 7.663932], [1.493109, 3.752864, 1.529279], [1.471084, 3.703229, 4.606977], [1.493358, 3.71854, 7.689088], [1.54964, 3.859099, 10.834312], [4.38746, 3.982492, 1.525848], [4.356092, 3.936703, 4.606977], [4.346435, 3.947958, 7.693512], [-1.267397, 8.114894, 1.387672], [-1.36106, 8.16455, 4.606977], [-1.354706, 8.175944, 7.696375], [-1.305762, 8.084955, 10.900247], [1.463318, 8.331069, 1.473408], [1.523949, 8.398024, 4.606977], [1.50293, 8.386561, 7.686816], [-1.362774, 12.02787, 1.611333], [-1.366217, 11.98616, 4.606977], [-1.366939, 11.991485, 7.674772], [-1.357094, 11.999088, 10.668746], [3.023083, 4.079781, -0.035759], [2.98059, 4.074855, 3.056829], [2.966819, 4.030869, 6.142636], [3.000546, 4.094112, 9.267353], [0.01264, 8.039917, 3.035853], [0.028214, 8.070384, 6.142636], [0.000233, 8.011104, 9.267264], [1.336666, 1.777533, 1.59052], [1.320625, 1.725889, 4.606977], [1.337544, 1.750869, 7.650677], [1.619539, 10.305993, 1.587344], [1.674407, 10.375364, 4.606977], [1.664047, 10.342657, 7.658149], [1.617382, 10.286737, 10.683043], [4.38649, 1.021996, 0.073612], [4.38288, 1.02233, 3.080058], [4.38884, 1.01292, 6.142636], [4.381701, 1.016324, 9.170709], [-1.40237, 11.067971, 3.09503], [-1.393808, 11.088333, 6.142636], [-1.405258, 11.048011, 9.17521], [0.058002, 4.936124, 1.516882], [0.030703, 4.873012, 4.606977], [0.036813, 4.859751, 7.67262], [2.985711, 7.271118, 1.499709], [2.964329, 7.228241, 4.606977], [2.962839, 7.244826, 7.672771], [2.963625, 7.200622, 10.798473], [0.173256, 1.891009, 12.231847], [0.172199, 1.965587, 15.272449], [0.173539, 1.907938, 18.296858], [2.802719, 2.064389, 12.261335], [2.815532, 2.104829, 15.272449], [2.805056, 2.087579, 18.291197], [2.792238, 1.907682, 0.075951], [0.103946, 6.047471, 12.259626], [0.084537, 6.007767, 15.272449], [0.113282, 6.047846, 18.266065], [2.892848, 6.073925, 12.254937], [2.910495, 6.093486, 15.272449], [2.914449, 6.102719, 18.303328], [2.908789, 6.203776, 0.018404], [0.202829, 10.047818, 12.218408], [0.1795, 9.996424, 15.272449], [0.185956, 10.014536, 18.290139], [2.775077, 10.229155, 12.177826], [2.822833, 10.135666, 15.272449], [2.810526, 10.150576, 18.312358], [2.788268, 10.230128, 0.101568], [4.345835, 0.059079, 10.668943], [4.336021, 0.05182, 13.760436], [4.343479, 0.042859, 16.780061], [4.345951, 0.087793, 19.869378], [1.603875, 3.936891, 13.770808], [1.612484, 3.945798, 16.780061], [1.545744, 3.886266, 19.717662], [4.306128, 4.02233, 10.901407], [4.263935, 4.089164, 13.791076], [4.255817, 4.085039, 16.780061], [4.339464, 4.053656, 19.649484], [-1.269238, 8.031805, 13.789352], [-1.260785, 8.016214, 16.780061], [-1.237388, 8.053444, 19.773388], [1.459712, 8.300844, 10.819658], [1.393734, 8.172889, 13.765472], [1.382548, 8.155455, 16.780061], [1.395403, 8.203661, 19.80532], [-1.355044, 12.03458, 13.74953], [-1.348447, 12.058394, 16.780061], [-1.354148, 12.015193, 19.819563], [3.011749, 4.085311, 12.319628], [3.028705, 4.136178, 15.272449], [3.019922, 4.111867, 18.245534], [-0.012505, 8.030166, 12.315845], [-0.033673, 7.965075, 15.272449], [-0.021168, 8.001565, 18.267501], [0.006906, 8.03851, -0.044456], [1.342748, 1.817191, 10.685956], [1.390704, 1.87847, 13.749495], [1.399311, 1.914449, 16.780061], [1.334941, 1.83827, 19.844398], [1.607736, 10.218996, 13.73962], [1.595721, 10.186804, 16.780061], [1.608631, 10.247639, 19.845537], [4.387926, 1.061511, 12.21791], [4.404574, 1.095142, 15.272449], [4.387185, 1.079626, 18.310245], [-1.415365, 11.005505, 12.216356], [-1.409542, 11.006111, 15.272449], [-1.413059, 11.005431, 18.2904], [-1.407614, 11.020661, 0.069188], [0.023592, 4.928249, 10.800873], [0.025442, 4.968634, 13.760012], [0.023442, 4.955484, 16.780061], [0.039734, 5.001609, 19.766211], [2.974665, 7.137702, 13.761494], [2.97159, 7.145769, 16.780061], [2.988707, 7.202228, 19.782371]]}}, "run_times": ["r²SCAN relaxation of a strained layer in the DFT code, 2 runs (20 atoms): 34 to 35 s each on 16 vCPUs (AMD EPYC, Intel Xeon).", "r²SCAN bands and permittivity of a strained layer in the DFT code, 2 runs (20 atoms): 61 to 77 s each on 16 vCPUs (AMD EPYC).", "r²SCAN, HSE06, dielectric-dependent hybrid and spin–orbit levels of a strained layer in the DFT code, 2 runs (20 atoms): 98 to 102 s each on 16 vCPUs (AMD EPYC, Intel Xeon).", "r²SCAN relaxation of the superlattice (140 atoms): 182 s on 16 vCPUs (AMD EPYC)."]}